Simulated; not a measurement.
{"formula": "RbNa2SbBr6", "space_group": "R3", "property": "effective masses", "method": {"name": "r²SCAN+rVV10 without spin–orbit coupling or phonons, as the bare bands' conductivity masses, averaged over each edge's carriers at 300 K", "program": "The DFT code and BoltzTraP2 26.3.1"}, "notes": ["A carrier's mass is the harmonic mean over directions.", "The distance to the next band is the least at one k-point, among the states within 0.1 eV of the edge.", "Spin–orbit coupling on its heavy atoms can change the masses markedly.", "Coordinates of k are in the reciprocal axes of the conventional cell.", "The remaining notes are on the crystal's structure and ground state.", "The gap of a halide in r²SCAN+rVV10 is typically 25 to 35% too narrow, by our tests.", "With spin–orbit coupling a gap in r²SCAN+rVV10 is usually too narrow, so it needn't be nearer the real one than the gap without."], "caution": "Some of these results are doubtful; see the notes after them.", "structure": {"cell": {"a": 7.512, "c": 20.288}, "sites": [["Rb", "3a", 0, 0, 0], ["Na", "3a", 0, 0, 0.199], ["Na", "3a", 0, 0, 0.7226], ["Sb", "3a", 0, 0, 0.5296], ["Br", "9b", 0.0065, 0.335, 0.1225], ["Br", "9b", 0.0944, 0.7434, 0.283]], "relaxed_in": "r²SCAN+rVV10", "starting_structure": "a calculated one from the Alexandria database"}, "values": {"electron_mass_mₑ": 6.2, "electron_masses_by_direction_mₑ": {"in the ab plane": 5.0, "along c": 12}, "electron_density_of_states_mass_mₑ": 9.1, "effective_density_of_conduction_states_at_300_K_per_cm3": 6.9e+20, "conduction_bottom_at": "zone-boundary point k = (0, 0, 1.5)", "distance_to_the_next_conduction_band_eV": 0.03, "hole_mass_mₑ": 10, "hole_masses_by_direction_mₑ": {"in the ab plane": 9.1, "along c": 13}, "hole_density_of_states_mass_mₑ": 15, "effective_density_of_valence_states_at_300_K_per_cm3": 1.4e+21, "valence_top_at": "near k = (0.36, −0.29, 0.14)", "distance_to_the_next_valence_band_eV": 0.67}, "ground_state": {"method": "r²SCAN+rVV10", "program": "dft", "energy_above_hull_meV_per_atom": 45, "magnetic_order": "none"}, "notes_on_the_results": {"on_the_method": {"known_error": "We have no test on bands as narrow as its electrons' and holes', whose masses depend strongly on the functional, and whose real carriers often hop as small polarons."}}, "run_times": {"this_property": ["r²SCAN+rVV10 single point with band energies, 2 runs (10 atoms, 3×3×3 k-mesh): 12 s (bands at 1 k-point) and 30 s (bands at 35 k-points) on 4 vCPUs (Intel Xeon).", "r²SCAN+rVV10 single point with band energies, 4 runs (10 atoms, 3×3×3 k-mesh): from 13 s (bands at 44 k-points) to 47 s (bands at 320 k-points) on 16 vCPUs (Intel Xeon), summing to 1.9 min.", "BoltzTraP2, band interpolation and Boltzmann transport (10 atoms, 4 bands, 305 irreducible k-points): 6 s on 4 vCPUs (AMD EPYC).", "Together these used 34 vCPU-minutes."]}}